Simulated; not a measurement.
{"formula": "Fe2CoPt", "space_group": "P4/mmm", "property": "Bader charges", "method": {"name": "r²SCAN, with Bader's analysis of the density", "program": "our DFT code", "known_error": "In our tests on over 100 crystals, our DFT code's and VASP's mean charges of an element differed by 0.01 e in the median, and by about 0.3 e at most, in perchlorates, where our DFT code's match a calculation with all the electrons."}, "notes": ["A Bader charge is not an oxidation state: in a salt it's usually smaller, and in an alloy it also counts how the atoms share the space.", "Our own script averages the atoms' charges, and gives any maximum of the density on a bond between two like atoms of a non-metal or metalloid to those atoms.", "Electrons between the atoms, as in an electride, count as an atom's unless the density has a maximum there.", "The values leave out spin–orbit coupling.", "The remaining notes are on the crystal's structure and ground state.", "r²SCAN puts the magnetic metals Cr, Fe and Co too low in energy beside many of their compounds, so one that has been made can seem unstable, most of all where that element is among its competing phases.", "r²SCAN can give a metal moments that are too large, or that the real one lacks, and can choose the wrong order."], "structure": {"cell": {"a": 2.803, "c": 6.461}, "sites": [["Fe", "2g", 0, 0, 0.226], ["Co", "1c", 0.5, 0.5, 0], ["Pt", "1d", 0.5, 0.5, 0.5]], "relaxed_in": "r²SCAN", "starting_structure": "a calculated one from the Alexandria database"}, "values": {"mean_charges_e": {"Fe": 0.52, "Co": -0.23, "Pt": -0.81}, "mean_basin_volumes_Å3": {"Fe": 10.5, "Co": 12.0, "Pt": 17.8}}, "ground_state": {"method": "r²SCAN", "program": "our DFT code", "energy_above_hull_meV_per_atom": 62, "magnetic_order": "antiferromagnetic"}, "run_times": {"this_property": ["Our DFT code, r²SCAN single point with Bader charges (8 atoms, 2,166 k-points, spin-polarised): 38 s on 16 vCPUs (AMD EPYC)."]}}